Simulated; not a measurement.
{"formula": "Ba3PbTe4", "space_group": "Pmmm", "property": "effective masses", "method": {"name": "r²SCAN+rVV10 without spin–orbit coupling or phonons, as the bare bands' conductivity masses, averaged over each edge's carriers at 300 K", "program": "The DFT code and BoltzTraP2 26.3.1", "known_error": "Without spin–orbit coupling, masses in compounds of Tl, Pb, Bi, Po or At can be far off, and in our tests on two lead chalcogenides were about four times the measured ones or more."}, "notes": ["A carrier's mass is the harmonic mean over directions.", "The distance to the next band is the least at one k-point, among the states within 0.1 eV of the edge.", "Spin–orbit coupling on its heavy atoms can change the masses markedly.", "Values are capped at 50 mₑ. A heavier mass is only rough, and the interpolation's noise can make it far too light.", "Coordinates of k are in the reciprocal axes of the conventional cell.", "The remaining notes are on the crystal's structure and ground state.", "Without spin–orbit coupling, the gap in r²SCAN+rVV10 of a compound of Pb, Bi or Po can be far wider than the real one, as it is in PbTe and Bi₂Te₃.", "With spin–orbit coupling a gap in r²SCAN+rVV10 is usually too narrow, so it needn't be nearer the real one than the gap without."], "structure": {"cell": {"a": 4.871, "b": 6.901, "c": 9.76}, "sites": [["Ba", "1a", 0, 0, 0], ["Ba", "2t", 0.5, 0.5, 0.2542], ["Pb", "1c", 0, 0, 0.5], ["Te", "1e", 0, 0.5, 0], ["Te", "1g", 0, 0.5, 0.5], ["Te", "2s", 0.5, 0, 0.2633]], "relaxed_in": "r²SCAN+rVV10", "starting_structure": "a calculated one, made by putting other elements into a structure from the Materials Project or the Crystallography Open Database and relaxing it with the learned potential PET-OMat"}, "values": {"electron_mass_mₑ": 0.22, "electron_masses_by_direction_mₑ": {"along b": 0.076, "along a": 1.6, "along c": "over 50"}, "electron_density_of_states_mass_mₑ": 1.1, "effective_density_of_conduction_states_at_300_K_per_cm3": 2.8e+19, "conduction_bottom_at": "zone-boundary point k = (0.5, 0.5, 0)", "distance_to_the_next_conduction_band_eV": 1.03, "hole_mass_mₑ": 0.87, "hole_masses_by_direction_mₑ": {"along b": 0.72, "along c": 0.95, "along a": 0.99}, "hole_density_of_states_mass_mₑ": 1.4, "effective_density_of_valence_states_at_300_K_per_cm3": 4.3e+19, "valence_top_at": "Γ", "distance_to_the_next_valence_band_eV": 0.0}, "ground_state": {"method": "r²SCAN+rVV10", "program": "dft", "energy_above_hull_meV_per_atom": 29, "magnetic_order": "none"}, "notes_on_the_results": {"notes": ["Electrons, whose edge lies at the zone-boundary point k = (0.5, 0.5, 0): 0.076 mₑ along b, 1.64 along a and 60 along c, with a harmonic mean of 0.22. Their density-of-states mass, with all bands and valleys, is 1.08 mₑ. At the edge's own wavevector, the next band lies 1.36 eV higher. Among the states within 0.1 eV of the edge, that vertical distance falls to about 1.03 eV."]}, "run_times": {"this_property": ["r²SCAN+rVV10 single point with band energies (8 atoms, 36 k-points, bands at 36 k-points): 21 s on 4 vCPUs (Intel Xeon).", "r²SCAN+rVV10 single point with band energies, 5 runs (8 atoms, 36 k-points): from 7 s (bands at 212 k-points) to 30 s (bands at 320 k-points) on 16 vCPUs, summing to 75 s.", "BoltzTraP2, band interpolation and Boltzmann transport (8 atoms, 7 bands, 715 irreducible k-points): 12 s on 4 vCPUs (Intel Xeon).", "Together these used 22 vCPU-minutes."]}}